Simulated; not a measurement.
{"formula": "CuScZrS4", "space_group": "Imma", "property": "orbital make-up of the electronic states", "method": {"name": "r²SCAN, with Löwdin's projections of the states", "program": "our DFT code", "known_error": "In our tests on 61 crystals, our DFT code and VASP agreed within 0.05 eV on a centre and 1 point on a share nine times in ten, but another choice of orbitals often changes a share by 10 to 60% of itself, and typically moves a centre by 0.1 eV, or by 0.3 for an early metal's d and 0.7 for a metal's p."}, "notes": ["Our DFT code projects the states on free atoms' orbitals, made orthogonal by Löwdin's method, and our own script averages over energy, so counts and shares are approximate.", "A shell's centre is the mean energy of the middle 80% of its filled states, over all its element's atoms, and its marks are the means around their 10% and 90% points. Its count includes its share of the bonds, so a formally empty shell has one too.", "The shares of the highest filled and the lowest empty state are means over any states that are degenerate with them. Those within 0.3 eV can differ, since a flatter band nearby can outweigh that state.", "The rest of the states lies in shells that aren't named, such as most elements' outer s, or in no orbital, as between the atoms. Most metals' empty p shells aren't projected on, so their neighbours' counts and shares take in part of that weight.", "The d shell of Sc is wide enough to take in part of the neighbours' states, so its weight in the filled states can be too high.", "The remaining notes are on the crystal's structure and ground state.", "r²SCAN puts Cu's and Ag's filled d levels too high, so such a compound's gap is typically 0.6 to 1.1 eV too narrow, and can close."], "values": {"filled_shells": {"Cu 3d": {"electrons_per_atom": 9.7, "centre_eV": -1.61, "lower_mark_eV": -3.6, "upper_mark_eV": -0.7}, "Sc 3d": {"electrons_per_atom": 1.6, "centre_eV": null, "lower_mark_eV": null, "upper_mark_eV": -1.0}, "Zr 4d": {"electrons_per_atom": 2.6, "centre_eV": null, "lower_mark_eV": null, "upper_mark_eV": -1.2}, "S 3p": {"electrons_per_atom": 4.8, "centre_eV": -3.28, "lower_mark_eV": -4.9, "upper_mark_eV": -1.3}}, "shares_within_0.3_eV_of_the_valence_band_top_percent": {"S 3p": 52, "Cu 3d": 40, "Zr 4d": 3, "Sc 3d": 2, "the rest": 3}, "shares_within_0.3_eV_of_the_conduction_band_bottom_percent": {"Zr 4d": 45, "Sc 3d": 15, "S 3p": 15, "Cu 3d": 7, "the rest": 18}, "shares_of_the_highest_filled_state_percent": {"S 3p": 60, "Cu 3d": 38, "the rest": 2}, "shares_of_the_lowest_empty_state_percent": {"Zr 4d": 52, "Sc 3d": 19, "S 3p": 5, "Cu 3d": 1, "the rest": 22}}, "structure": {"cell": {"a": 7.38, "b": 7.361, "c": 10.428}, "sites": [["Cu", "4e", 0, 0.25, 0.6207], ["Sc", "4a", 0, 0, 0], ["Zr", "4c", 0.25, 0.25, 0.25], ["S", "8h", 0, 0.0054, 0.2487], ["S", "8i", 0.2435, 0.25, 0.0048]], "relaxed_in": "r²SCAN", "starting_structure": "a calculated one from the Alexandria database"}, "ground_state": {"method": "r²SCAN", "program": "our DFT code", "energy_above_hull_meV_per_atom": 0, "magnetic_order": "none"}, "notes_on_the_results": {"notes": ["Part of Sc 3d lies far down, among the s bands, which pull its lower mark down to −9.8 eV, and can pull its centre too, which comes out at −3.32 eV, so neither is given as a value.", "Part of Zr 4d lies far down, among the s bands, which pull its lower mark down to −10.5 eV, and can pull its centre too, which comes out at −3.95 eV, so neither is given as a value.", "Energies are from the valence-band top, and states are counted down to −12 eV, or −17 for Sc 3d, Zr 4d and S 3p. A shell may have gaps between its marks, so its centre is a mean and needn't be a level. Weight in a distant band can pull a mark far out, and the centre too."]}, "run_times": {"this_property": ["Our DFT code, r²SCAN single point with density of states (14 atoms, 7×7×7 k-mesh, 11×11×11 k-mesh for the density of states): 34 s on 16 vCPUs (AMD EPYC)."]}}